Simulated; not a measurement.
{"property": "adsorption energy", "adsorbate": "Al(NMe2)3", "adsorbate_name": "tris(dimethylamido)aluminium", "adsorbate_formula": "C6H18AlN3", "surface": "a free monolayer of MoS₂", "series": ["Adsorption of compounds of Al on a free monolayer of MoS₂, changing the ligands"], "definition": "The energy of the slab with one adsorbate, less those of the relaxed clean slab and the free adsorbate, so that a negative one means binding. It has no zero-point, thermal or spin–orbit term.", "method": "Plane-wave PAW DFT, with a dipole correction and Gaussian smearing of 0.01 eV, extrapolated to none. r²SCAN+rVV10 relaxed the slabs at a cutoff of 570 eV with a shifted 2×2 mesh. rev-vdW-DF2, RPBE-D3, HSE06-D3 and ωB97M-V are self-consistent single points on those structures, at 510 eV (570 for ωB97M-V). D3 is the dftd3 library's, with zero damping for RPBE and Becke–Johnson damping for HSE06. The free adsorbate is in a box, at Γ, relaxed from a conformer that the learned potential OrbMol chose. The DFT code's cutoffs are the middle of a smooth edge, and its single points have its search for lower electronic states. The slab's runs have no spin, and that with the adsorbate was tested for a magnetic state.", "slab": "The sheet has the bulk crystal's lattice, and one atom is held so that it can't drift. Its cell has 32 S and 16 Mo, and one adsorbate on one side, which is 0.72 per nm².", "search": "The learned potential PET-MAD with D3 and another learned potential proposed poses from 240 starts and 48 further moves. DFT took a few steps in 10 trials, and went on to relax 4. The search was for the whole molecule, and didn't look for its reactions, whose products may lie much lower. Starts were put in contact, so a barrier may lie between the gas and a structure here.", "known_errors": "Against 9 measured energies of hydrocarbons, N₂ and CO on graphite or graphene, r²SCAN+rVV10 passed our check. It missed them by 0.01 eV on average (3% of their mean), and changes between like cases by 0.02 eV (7%). The other methods' errors in the energies were 6% in rev-vdW-DF2 and 6% in RPBE-D3. None of those adsorbates had Al, so this case counts as unchecked. In 76 adsorptions of molecules on silicon and, less often, its oxide and nitride, mostly weak ones, the mean differences from our values corrected to CCSD(T) were 8% (0.05 eV) for r²SCAN+rVV10, 10% for rev-vdW-DF2, 12% for ωB97M-V, 15% for RPBE-D3 and 17% for HSE06-D3. In 70 random cases, two searches that were at least as thorough as this one differed by over 0.05 eV in five (by up to 1.2 eV, or about 50%), and in a sixth only one of them found a minimum with the molecule whole. So a lower structure is missed in a few per cent or more. In 25 cases, 1.3 to 2 times the area moved the energy by 0.02 eV on average (1%), and 0.19 at most. In 27 cases on nine crystalline faces, a slab half as thick again moved it by 0.01 eV on average (1%) and 0.08 at most, but on rutile TiO₂(110) the thickness moved it by up to 0.3 eV (12%).", "notes": ["The energies count from a single molecule, but its vapour can be largely dimers or larger clusters, from which it would bind less strongly."], "adsorption_energy_eV": {"r²SCAN+rVV10": -0.78, "rev-vdW-DF2": -0.76, "RPBE-D3": -0.86, "HSE06-D3": -1.06, "ωB97M-V": -0.91}, "agreement": "The 5 functionals agree on the sign. They span 0.30 eV, or 38% of r²SCAN+rVV10's value.", "log10_of_the_desorption_rate_per_s": {"about": "Only an estimate, which takes the binding energy for the barrier. Its prefactor of 1e16 per second is assumed, and could be off by two or three powers of ten. Each 0.1 eV of error in the energy is about another, and r²SCAN+rVV10 mostly binds too strongly, so the true rate is probably higher, and may lie outside the range. A reaction may come first.", "150 °C": {"r²SCAN+rVV10": 7, "range_over_the_functionals": [3, 7]}, "300 °C": {"r²SCAN+rVV10": 9, "range_over_the_functionals": [7, 9]}}, "in_r²SCAN+rVV10": {"geometry": {"about": "A bond here is a distance within 0.4 Å of the sum of two covalent radii, or 0.3 Å with H.", "binding": "No atom of it is within bonding distance of the surface, and it has no ordinary hydrogen bond.", "pair_that_comes_nearest_to_a_bond_ang": {"adsorbate C to surface S": 3.33}, "height_of_its_lowest_C_over_the_outermost_S_ang": 3.11, "largest_move_in_the_slab_but_for_H_ang": {"Mo": 0.03}, "shortest_distance_to_its_periodic_images_ang": 5.98}, "parts_of_the_energy_eV": {"straining_the_slab": 0.0, "straining_the_adsorbate": 0.03, "between_its_periodic_images_without_the_slab": -0.01, "joining_the_two_in_those_shapes": -0.8}, "rVV10's_term_within_the_whole_eV": -0.59, "bader_charges_e": {"net_on_the_adsorbate's_atoms": 0.06}, "dipole_of_the_free_adsorbate_debye": 0.0, "shift_of_the_vacuum_level_on_adsorption_eV": -0.24, "structure": {"about": "In Å, from the slab's nearest atom, with z along the outward normal.", "cell_ang": [[12.693, 0.0, 0.0], [-6.346, 10.992, 0.0], [0.0, 0.0, 27.0]], "adsorbate": ["Al 1.59 0.95 3.49", "C -1.20 1.19 4.04", "N -0.10 0.39 3.55", "C -0.56 -0.92 3.15", "H -1.73 0.69 4.86", "H -0.85 2.15 4.42", "H -1.94 1.40 3.25", "H 0.25 -1.51 2.69", "H -1.37 -0.85 2.40", "H -0.96 -1.50 4.00", "C 1.05 3.74 3.12", "N 1.95 2.69 3.55", "C 3.19 3.24 4.05", "H 1.53 4.40 2.38", "H 0.75 4.39 3.96", "H 0.15 3.34 2.67", "H 3.01 3.96 4.86", "H 3.84 2.45 4.45", "H 3.75 3.77 3.26", "C 4.28 0.02 3.14", "N 2.92 -0.23 3.56", "C 2.77 -1.58 4.07", "H 4.37 1.00 2.67", "H 4.61 -0.73 2.39", "H 4.99 -0.04 3.98", "H 1.77 -1.75 4.46", "H 3.49 -1.78 4.88", "H 2.96 -2.33 3.28"], "nearest_atoms_of_the_slab": ["S 0.00 0.00 0.00", "S 3.15 0.00 0.00", "S 1.58 2.73 0.00", "S -0.01 5.48 0.02", "S 6.33 -0.01 0.02", "S -1.59 -2.76 0.02", "S 3.16 5.48 0.02", "S -3.18 -0.01 0.02", "S 4.75 -2.75 0.02", "S 4.75 2.74 0.02", "S -1.59 2.74 0.02", "S 1.58 -2.75 0.02"]}}, "orbital_levels_from_the_vacuum_eV": {"about": "A thin slab's edges differ from a thick crystal's, and may be those of either face. An empty level within 1.2 eV of the vacuum is left out.", "r²SCAN+rVV10": {"clean_slab_over_the_whole_zone": {"highest_filled": -6.16, "lowest_empty": -4.4}, "free_adsorbate": {"highest_filled": -4.85}, "clean_slab_on_the_mesh": {"highest_filled": -6.19, "lowest_empty": -4.34}, "with_the_adsorbate_on_the_mesh": {"highest_filled": -4.93, "lowest_empty": -4.1, "shares_of_those_on_the_adsorbate": [0.98, 0.0]}}, "HSE06": {"clean_slab_over_the_whole_zone": {"highest_filled": -6.38, "lowest_empty": -4.23}, "free_adsorbate": {"highest_filled": -5.53}, "clean_slab_on_the_mesh": {"highest_filled": -6.44, "lowest_empty": -4.16}, "with_the_adsorbate_on_the_mesh": {"highest_filled": -5.54, "lowest_empty": -4.02, "shares_of_those_on_the_adsorbate": [0.98, 0.0]}}}, "runs_below": "They are those on the slab with its adsorbate, and any that ran out of memory. The references' had like inputs, and are left out with their warnings. The first steps were stopped after six on purpose, which the DFT code can call a failure.", "run_times": ["run in the DFT code that needed more memory, 2 runs: 45 to 945 s each on 8 vCPUs (AMD EPYC).", "relaxations with a learned potential, and not DFT (76 atoms): 31 s on one shared H100.", "search for poses with the learned potential PET-MAD-S 1.6.0 and D3 (76 atoms): 698 s on 16 vCPUs (AMD EPYC).", "r²SCAN+rVV10 first steps from several poses in the DFT code, 3 runs (76 atoms): 447 to 499 s each on 8 vCPUs (AMD EPYC).", "r²SCAN+rVV10 relaxation (76 atoms): 84 s on 8 vCPUs (Intel Xeon).", "r²SCAN+rVV10 single point, 2 runs (76 atoms): 833 to 1,057 s each on 8 vCPUs (AMD EPYC, Intel Xeon).", "rev-vdW-DF2 and RPBE single points (76 atoms): 57 s on 8 vCPUs (AMD EPYC).", "HSE06 single point (76 atoms): 1,063 s on 8 vCPUs (Intel Xeon).", "ωB97M-V single point (76 atoms): 3,032 s on 16 vCPUs (AMD EPYC)."]}